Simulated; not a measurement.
{"material": "amorphous SnO₂", "defect": "interstitial O", "method": "These results are calculated by density functional theory, in the hybrid HSE06 unless a key names another functional. The film is modelled by 6 periodic cells, with no surface, which were chosen from 8 for a low energy and a wide gap. First the learned potential PET-MAD-S 1.6 quenched them from the melt at about 60 K/ps, with springs to keep hot anions from pairing. r²SCAN then aged each by keeping whichever of over 100 local disturbances lowered it, and r²SCAN+rVV10 relaxed it to zero stress. Plain r²SCAN then relaxed its atoms once more. Each site is a random hollow of a cell. The film only relaxes about the defect, and isn't melted or annealed with it. The search can move the defect by a bond or more, and to another place at each charge. Our plane-wave PAW DFT code relaxed each charge at fixed volume and spin, first in r²SCAN (500 eV) from distorted starts and from the neighbouring charges' structures, and then in HSE06 (450 eV) from the best of those, at the k-point (¼, ¼, ¼), with Γ too for the band edges. Spin–orbit coupling and zero-point motion are left out. Charged cells have Kumagai and Oba's correction, and vertical levels that of Gake et al., both in our own code, with the film's dielectric constants from perturbation theory in r²SCAN, at Γ in one to three of its cells.", "known_error": "In our tests, mostly on vacancies, H and main-group guests in oxides and nitrides, a site's thermodynamic level in HSE06 moved by 0.05 eV in VASP at the same structures (root mean square), by 0.2 in a cell four times as large, and by 0.2 with 60% more starts, which moved a mean of six sites by 0.1. Most hardly moved, and a few by 1 eV or more. Those starts moved HSE06's vertical levels by 0.4 eV, and formation energies in both HSE06 and r²SCAN by 0.2, apart from two sites in Si₃N₄. Where we compared them, HSE06's gaps of such cells lay from about 1.5 eV under measured ones (SiO₂ and AlN) to about 1 over (Nb₂O₅), so whether a level near an edge is in a real film's gap isn't settled.", "check_against_measurements": "In HSE06, eleven vertical levels in amorphous oxides were 0.9 eV from measured absorption, photoemission and detrapping energies (root mean square), which misses our bar of 0.6, though an absorption also has the attraction that these leave out. The error in a change was 1.2 eV, against 2.1 for predicting none. HSE06's thermodynamic levels in two silicate glasses failed against redox potentials in melts: under 80% of pairs were in order, and changes were worse than predicting none. A melt compensates each charge and these cells don't, and the errors follow the defect's charge, by about 1 eV for each unit.", "definitions": "A level is the Fermi level at which two relaxed charges are equal in energy, whatever barrier lies between them. A vertical level keeps the atoms of its first charge, and has no attraction between electron and hole. Each method's edges are its own highest filled and lowest empty levels of the same cell with nothing added. They can be tail states, and they and the film's own traps can lie on the miscoordinated atoms that a fast quench leaves. U is the level at which a charge gains an electron less that at which it loses one. It is given only at sites where every carrier is on or beside the defect, so its mean needn't be the difference of the mean levels. A carrier counts as spread if under about half of it lies in a sphere of 15 atoms' volume. So small a cell can't hold a shallow, hydrogen-like state. A state with no unpaired electron is spin-restricted. Each method has its own state of each charge, which is the lowest that it found, except that one with a spread carrier has to be 0.7 eV lower to count, and one with a carrier trapped elsewhere 0.5 eV. Charges that weren't tried can be lower, as the film itself can trap further carriers. A bond is any contact within 0.45 Å of the covalent radii's sum that no third atom bridges at over 80°. Formation energies have the Fermi level at the method's own valence edge, and exchange atoms with O₂ molecules. They leave out what the glass itself gained, where undoing the defect shows a gain. An atom's spin or share is that in its Voronoi cell.", "charges_tried": ["+1", "0", "−1", "−2"], "site": "4 of 6", "place_angstrom": [6.36, 8.97, 8.96], "the_host_cells_atoms_by_number_of_bonds_in_r2scan": {"O": {"2": 5, "3": 63, "4": 2}, "Sn": {"5": 5, "6": 28, "7": 2}}, "structure_before_relaxing_made_from_the_r2scan_host": {"lattice_angstrom": [[11.402, 0.117, -0.238], [0.113, 10.797, -0.205], [-0.235, -0.208, 10.659]], "positions_angstrom": {"O1": [2.22, 2.74, 1.47], "O2": [10.14, 9.42, 7.21], "O3": [3.36, 10.48, 5.67], "O4": [4.82, 5.14, 2.69], "O5": [4.59, 1.64, 4.82], "O6": [10.45, 1.57, 7.45], "O7": [7.07, 0.49, 0.12], "O8": [5.17, 8.5, 3.96], "O9": [1.44, 6.41, 10.57], "O10": [8.91, 8.32, 10.08], "O11": [3.49, 7.62, 2.02], "O12": [1.9, 9.0, 4.28], "O13": [7.4, 3.14, 1.18], "O14": [3.77, 1.87, 7.65], "O15": [5.37, 4.97, 5.31], "O16": [0.15, 0.41, 1.94], "O17": [3.04, 10.52, -0.05], "O18": [6.83, 8.38, 1.45], "O19": [1.16, 1.47, 4.65], "O20": [9.75, 6.86, 6.24], "O21": [1.24, 2.93, 6.63], "O22": [5.2, -0.11, 2.29], "O23": [4.04, 1.62, 10.19], "O24": [9.22, 9.83, 1.95], "O25": [0.78, 7.86, 6.42], "O26": [7.32, 1.51, 8.49], "O27": [4.08, 4.76, 0.13], "O28": [5.25, 10.15, 8.38], "O29": [9.71, 6.1, 0.91], "O30": [0.21, 1.46, 10.11], "O31": [10.88, 10.2, 4.36], "O32": [9.63, 2.24, 1.26], "O33": [7.23, 6.4, 6.62], "O34": [8.12, 0.89, 6.21], "O35": [3.98, 7.84, 10.3], "O36": [1.44, 0.55, 8.09], "O37": [11.1, 7.4, 3.46], "O38": [4.69, 7.66, 6.62], "O39": [7.44, 8.8, 7.42], "O40": [0.36, 9.16, 9.96], "O41": [5.99, 3.77, 9.64], "O42": [0.21, 4.2, 0.44], "O43": [2.89, 9.01, 8.07], "O44": [4.55, 4.91, 7.85], "O45": [6.12, 10.11, 5.53], "O46": [9.46, 0.08, 9.95], "O47": [8.53, 8.98, 4.76], "O48": [6.99, 6.7, 4.02], "O49": [4.88, 2.65, 2.16], "O50": [3.11, 3.71, 5.02], "O51": [2.17, 5.82, 7.39], "O52": [9.02, 3.25, 9.31], "O53": [7.16, 3.84, 6.95], "O54": [2.89, 0.24, 3.04], "O55": [7.54, 0.88, 3.23], "O56": [1.36, 5.55, 2.45], "O57": [0.16, 5.04, 5.16], "O58": [2.07, 3.61, 9.36], "O59": [10.77, 6.77, 8.64], "O60": [11.27, 3.57, 2.83], "O61": [9.79, 1.86, 4.08], "O62": [2.92, 6.83, 4.86], "O63": [10.98, 4.37, 7.98], "O64": [6.67, 5.95, 1.2], "O65": [8.96, 4.8, 3.41], "O66": [6.96, 3.39, 4.07], "O67": [8.33, 5.88, 9.1], "O68": [6.23, 6.97, 9.26], "O69": [9.41, 3.76, 5.83], "O70": [1.0, 8.77, 1.81], "Sn71": [8.86, 0.12, 4.51], "Sn72": [2.14, 4.84, 0.61], "Sn73": [2.79, 1.8, 5.85], "Sn74": [1.85, 7.33, 3.16], "Sn75": [6.54, 5.22, 8.24], "Sn76": [3.58, 5.39, 6.1], "Sn77": [9.15, 7.83, 8.05], "Sn78": [2.14, 8.26, 10.86], "Sn79": [5.74, 4.19, 1.05], "Sn80": [10.49, 8.4, 5.16], "Sn81": [8.48, 2.84, 2.86], "Sn82": [4.77, 8.16, 8.59], "Sn83": [5.46, 7.08, 2.52], "Sn84": [7.95, 7.13, 0.25], "Sn85": [10.74, 5.54, 2.77], "Sn86": [0.23, 2.34, 1.35], "Sn87": [2.69, 8.52, 6.11], "Sn88": [0.23, 5.89, 7.07], "Sn89": [6.62, 8.07, 5.49], "Sn90": [11.21, 3.16, 4.88], "Sn91": [10.58, 9.77, 0.51], "Sn92": [3.67, 1.19, 1.41], "Sn93": [4.03, 3.37, 9.06], "Sn94": [10.11, 5.09, 9.69], "Sn95": [1.11, 10.56, 3.38], "Sn96": [3.26, 0.17, 8.91], "Sn97": [7.62, 4.99, 5.15], "Sn98": [8.7, 2.59, 7.31], "Sn99": [7.24, 10.33, 1.57], "Sn100": [11.01, -0.07, 8.61], "Sn101": [0.64, 2.56, 8.49], "Sn102": [4.91, 3.5, 4.0], "Sn103": [6.89, 10.73, 7.26], "Sn104": [8.13, 1.72, 10.36], "Sn105": [4.68, 10.48, 4.02], "O106": [6.36, 8.97, 8.96]}}, "gap_in_hse06_ev": 2.2, "gap_in_r2scan_ev": 1.12, "levels": [{"charges": "+1/0", "above_valence_edge_in_hse06_ev": 1.56, "below_conduction_edge_in_hse06_ev": 0.64, "above_valence_edge_in_r2scan_ev": 0.63}, {"charges": "0/−1", "above_valence_edge_in_hse06_ev": 2.27, "below_conduction_edge_in_hse06_ev": -0.07, "above_valence_edge_in_r2scan_ev": 1.2, "notes_on_hse06": ["Here it lies above the conduction edge, so charge −1 is at best metastable."]}, {"charges": "−1/−2", "above_valence_edge_in_hse06_ev": 1.3, "below_conduction_edge_in_hse06_ev": 0.89, "above_valence_edge_in_r2scan_ev": 0.59}, {"charges": "0/−2", "above_valence_edge_in_hse06_ev": 1.78, "below_conduction_edge_in_hse06_ev": 0.41, "above_valence_edge_in_r2scan_ev": 0.89}], "vertical_levels": [{"from_charge": "0", "to_charge": "+1", "above_valence_edge_in_hse06_ev": 0.06, "below_conduction_edge_in_hse06_ev": 2.14}, {"from_charge": "−1", "to_charge": "−2", "above_valence_edge_in_hse06_ev": 3.13, "below_conduction_edge_in_hse06_ev": -0.94, "notes_on_hse06": ["Here it lies within the conduction band."]}], "u_by_charge_in_hse06_ev": {"0": 0.71, "−1": -0.96}, "states_in_hse06": [{"charge": "+1", "unpaired_electrons": 1, "carriers": "on or beside the defect", "lowest_of_the_charges_tried_at_fermi_levels": "below 1.56 eV", "formation_energy_in_hse06_ev": -0.04, "formation_energy_in_r2scan_ev": 0.65, "correction_included_in_hse06_ev": 0.18, "bonds_of_the_added_O": "O at 1.29, Sn at 2.17 Å", "O_atoms_that_moved_over_1.2_angstrom_and_may_have_moved_the_defect": 1, "new_bonds_between_anions": ["O35–O106 at 1.29 Å"], "atoms_with_most_spin": [{"atom": "O35", "spin": 0.55, "from_the_added_atom_angstrom": 1.3, "bonds": "O at 1.29, Sn at 2.46 Å"}, {"atom": "O106", "spin": 0.41}], "other_minima": [{"uncorrected_energy_over_this_in_hse06_ev": 0.18, "unpaired_electrons": 1}], "unpaired_electrons_tried_in_either_method": [1, 3], "starts": {"HSE06": 2, "r²SCAN": 35}, "largest_force_ev_per_angstrom": 0.021, "relaxed_positions_of_atoms_that_moved_over_0.15_angstrom": {"O9": [1.75, 6.52, 10.38], "O10": [8.94, 8.36, 10.23], "O18": [7.12, 8.37, 1.76], "O24": [9.23, 9.99, 2.03], "O25": [0.83, 7.92, 6.55], "O26": [7.46, 1.48, 8.43], "O28": [5.29, 10.4, 8.11], "O35": [4.59, 8.09, 10.99], "O36": [1.42, 0.4, 8.14], "O38": [4.78, 7.81, 6.42], "O39": [7.33, 8.82, 7.66], "O43": [3.17, 8.88, 8.2], "O44": [4.53, 4.62, 7.68], "O45": [6.22, 10.07, 5.4], "O56": [1.3, 5.65, 2.35], "O64": [6.57, 6.07, 1.01], "O67": [8.19, 6.03, 9.22], "O68": [5.71, 6.74, 9.11], "Sn71": [8.89, 0.07, 4.35], "Sn78": [2.05, 8.34, 10.99], "Sn80": [10.52, 8.44, 5.31], "Sn82": [5.21, 8.39, 8.28], "Sn84": [8.15, 7.13, 0.54], "Sn85": [10.77, 5.52, 2.93], "Sn89": [6.62, 8.05, 5.3], "Sn103": [7.01, 10.77, 7.11], "O106": [5.37, 8.92, 10.39]}}, {"charge": "0", "unpaired_electrons": 0, "carriers": "on or beside the defect", "lowest_of_the_charges_tried_at_fermi_levels": "above 1.56 eV and below 1.78 eV", "formation_energy_in_hse06_ev": 1.52, "formation_energy_in_r2scan_ev": 1.28, "bonds_of_the_added_O": "O at 1.43, Sn at 2.01 Å", "O_atoms_that_moved_over_1.2_angstrom_and_may_have_moved_the_defect": 1, "new_bonds_between_anions": ["O35–O106 at 1.43 Å"], "other_minima": [{"uncorrected_energy_over_this_in_hse06_ev": 0.09, "unpaired_electrons": 0}, {"uncorrected_energy_over_this_in_hse06_ev": 0.32, "unpaired_electrons": 0}], "unpaired_electrons_tried_in_either_method": [0, 2], "starts": {"HSE06": 3, "r²SCAN": 27}, "largest_force_ev_per_angstrom": 0.038, "relaxed_positions_of_atoms_that_moved_over_0.15_angstrom": {"O9": [1.68, 6.53, 10.46], "O11": [3.41, 7.47, 2.08], "O17": [2.89, 10.6, -0.02], "O18": [6.96, 8.36, 1.57], "O26": [7.49, 1.48, 8.41], "O28": [5.28, 10.45, 8.0], "O34": [8.22, 0.92, 6.07], "O35": [4.25, 8.17, 10.83], "O38": [4.82, 7.81, 6.53], "O39": [7.36, 8.85, 7.55], "O43": [3.15, 8.92, 8.19], "O45": [6.25, 10.1, 5.35], "O68": [6.07, 6.89, 9.26], "Sn71": [8.89, 0.07, 4.33], "Sn78": [2.19, 8.36, 10.98], "Sn82": [5.23, 8.45, 8.41], "Sn103": [7.01, 10.8, 7.07], "O106": [4.99, 9.23, 10.25]}}, {"charge": "−1", "unpaired_electrons": 1, "carriers": "on or beside the defect", "formation_energy_in_hse06_ev": 3.79, "formation_energy_in_r2scan_ev": 2.48, "correction_included_in_hse06_ev": 0.04, "bonds_of_the_added_O": "Sn at 2.11, Sn at 2.12 Å", "O_atoms_that_moved_over_1.2_angstrom_and_may_have_moved_the_defect": 1, "atoms_with_most_spin": [{"atom": "O106", "spin": 0.7}, {"atom": "O18", "spin": 0.3, "from_the_added_atom_angstrom": 2.2, "bonds": "Sn at 2.06, Sn at 2.10, Sn at 2.18 Å"}], "unpaired_electrons_tried_in_either_method": [1], "starts": {"HSE06": 2, "r²SCAN": 19}, "largest_force_ev_per_angstrom": 0.019, "relaxed_positions_of_atoms_that_moved_over_0.15_angstrom": {"O7": [6.95, 0.96, 0.31], "O10": [9.09, 8.25, 10.11], "O13": [7.54, 3.45, 1.2], "O18": [6.96, 8.37, 1.87], "O35": [3.88, 7.75, 10.23], "O44": [4.55, 4.76, 7.77], "O64": [6.53, 6.11, 1.07], "O68": [6.1, 6.81, 9.16], "Sn84": [7.79, 7.32, 0.14], "O106": [6.5, 8.92, 10.45]}}, {"charge": "−2", "unpaired_electrons": 0, "lowest_of_the_charges_tried_at_fermi_levels": "above 1.78 eV", "formation_energy_in_hse06_ev": 5.09, "formation_energy_in_r2scan_ev": 3.07, "correction_included_in_hse06_ev": 0.29, "bonds_of_the_added_O": "Sn at 2.02, Sn at 2.14, Sn at 2.16 Å", "O_atoms_that_moved_over_1.2_angstrom_and_may_have_moved_the_defect": 1, "unpaired_electrons_tried_in_either_method": [0], "starts": {"HSE06": 2, "r²SCAN": 10}, "largest_force_ev_per_angstrom": 0.013, "relaxed_positions_of_atoms_that_moved_over_0.15_angstrom": {"O7": [6.9, 1.06, 0.35], "O10": [9.08, 8.22, 10.14], "O13": [7.55, 3.51, 1.2], "O18": [6.98, 8.39, 1.91], "O24": [9.15, 9.96, 1.87], "O26": [7.45, 1.43, 8.45], "O28": [5.23, 10.35, 8.18], "O38": [4.77, 7.81, 6.71], "O44": [4.55, 4.74, 7.75], "O64": [6.53, 6.14, 1.05], "O68": [6.01, 6.75, 9.14], "Sn71": [8.82, 0.04, 4.31], "Sn82": [4.99, 8.4, 8.75], "Sn84": [7.59, 7.48, 0.06], "Sn99": [7.12, 10.32, 1.3], "O106": [6.48, 9.02, 10.17]}}]}